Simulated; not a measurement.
{"formula": "Bi2Te3", "space_group": "R-3m", "property": "a calculation that gave no result", "of": "the electronic and static permittivities, Born charges and optical vibrations at Γ", "method": {"name": "the dielectric response, starting from the crystal as relaxed in HSEsol", "program": "our DFT code", "in_general": "Perturbation theory gives the electronic permittivity and Born charges, without dispersion corrections. Where it can't take the ground state's functional, the crystal is relaxed in another. Harmonic vibrations give the ions' part. Against measurements, r²SCAN's electronic permittivity was typically 5% off (HSE06's 2%), at worst 31% high or 66% low, and the top frequency 3%. Across 120 crystals, r²SCAN's static permittivity was typically 4% off below 20, and 21% above. Our DFT code gives the electrons' response and force constants. A repeat uses VASP. Our own scripts take slopes where VASP gives only forces or Berry phases, impose symmetry and sum rules, find the modes, and apply Gonze and Lee's formulas."}, "notes": ["Its times may leave out other runs that it had begun."], "structure": {"cell": {"a": 4.351, "c": 30.964}, "sites": [["Bi", "6c", 0, 0, 0.3984], ["Te", "3a", 0, 0, 0], ["Te", "6c", 0, 0, 0.2133]], "relaxed_in": "HSEsol", "starting_structure": "a measured one from the Crystallography Open Database"}, "notes_on_the_results": {"notes": ["It was stopped before it finished."]}, "run_times": {"this_calculation": ["Our DFT code, HSEsol DFPT Γ-point phonons with their ground state (5 atoms, 121 k-points): 50 min on 16 vCPUs (AMD EPYC).", "Our DFT code, r²SCAN DFPT Γ-point phonons with their ground state, 2 runs (5 atoms): 2.4 min (121 k-points) and 3.6 min (338 k-points) on 16 vCPUs (Intel Xeon).", "Our DFT code, HSEsol single point (5 atoms, 50 k-points): 16 s on 16 vCPUs (Intel Xeon).", "Our DFT code, HSEsol DFPT permittivity and Born charges with their ground state (5 atoms, 50 k-points): 11 min on 16 vCPUs (Intel Xeon).", "Our DFT code, HSEsol DFPT permittivity and Born charges with their ground state, unfinished (5 atoms, 256 k-points): 5.0 h on 16 vCPUs (Intel Xeon).", "Together these used 98 vCPU-hours."]}}